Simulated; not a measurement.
{"formula": "CuZr4Se8", "space_group": "F-43m", "property": "plasma frequency and Fermi velocity", "method": {"name": "r²SCAN", "program": "The DFT code and BoltzTraP2 26.3.1", "known_error": "In our tests on 28 metals, its plasma frequencies missed the measured ones by 13% in the median and were mostly too high, most of all in the magnets Fe and FeSn, at 1.7 and 2.6 times the measured."}, "notes": ["BoltzTraP2 interpolated the bands from 35 irreducible k-points. The sums over the Fermi surface are at 300 K, without spin–orbit coupling. The plasma frequency is Drude's, unscreened. All electrons are taken to have one mean free path λ, which isn't calculated. Correlations that make electrons heavier are left out."], "structure": {"cell": {"a": 10.876}, "sites": [["Cu", "4a", 0, 0, 0], ["Zr", "16e", 0.378, 0.378, 0.378], ["Se", "16e", 0.1271, 0.1271, 0.1271], ["Se", "16e", 0.6245, 0.6245, 0.6245]], "relaxed_in": "r²SCAN", "starting_structure": "a calculated one, made by putting other elements into a structure from the Materials Project or the Crystallography Open Database and relaxing it with the learned potential PET-OMat"}, "values": {"plasma_frequency_eV": 2.3, "rms_fermi_velocity_1e5_m_per_s": 4.01, "resistivity_times_mean_free_path_1e-16_ohm_m2": 38.4}, "ground_state": {"method": "r²SCAN", "program": "dft", "energy_above_hull_meV_per_atom": 25, "magnetic_order": "none"}, "notes_on_the_results": {"notes": ["On their own k-mesh, these sums have 0.31 states per eV and atom at the Fermi level."]}, "run_times": {"this_property": ["r²SCAN single point with band energies, 2 runs (13 atoms, 5×5×5 k-mesh): 21 s (bands at 16 k-points) and 28 s (bands at 35 k-points) on 4 vCPUs (AMD EPYC).", "r²SCAN single point with band energies (13 atoms, 5×5×5 k-mesh, bands at 320 k-points): 41 s on 16 vCPUs (AMD EPYC).", "BoltzTraP2, band interpolation and Boltzmann transport, 2 runs (13 atoms, 3 bands): 3 s (16 irreducible k-points) and 3 s (35 irreducible k-points) on 4 vCPUs (AMD EPYC).", "Together these used 15 vCPU-minutes."]}}